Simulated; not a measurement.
{"formula": "BP", "space_group": "F-43m", "property": "relaxed structure and ground state", "method": {"name": "r²SCAN+D4", "program": "dft", "in_general": "The crystal is relaxed with density functional theory in a plane-wave PAW code, using r²SCAN+D4, with spin. That is r²SCAN, a meta-GGA functional, with the D4 correction for dispersion forces. DFT starts from a learned potential's guess (PET-MAD or PET-OMat) where that lies near the starting structure, and from the starting structure too where the guess goes far. A few collinear magnetic orders are tried wherever a moment survives, and the relaxation keeps the starting symmetry unless such an order lowers it. All this is at 0 K, for perfectly ordered crystals, without zero-point energy, spin–orbit coupling or a Hubbard U. D4 adds an attraction between pairs of atoms, whose strength goes by their elements, their numbers of neighbours and their estimated charges, and a term for triples. For many elements the pairs' strength can change abruptly with the number of neighbours, which put steps of up to 40 meV per atom in the energies of their measured crystals as we scaled the cells. Such steps turned up with Be, Na, Mg, K, Ca, Cr, Mn, Fe, Co, Ni, Rb, Sr, Tc, Ru, Pd, In, Sn, Cs, Ba, Eu, Re, Os, Tl and Pb, though seldom with some of them. Smaller ones, of up to about 7 meV per atom, also turned up with some of the other elements, most often Mo and W."}, "values": {"volume_Å3_per_atom": 11.55, "density_g_per_cm3": 3.0, "formation_energy_eV_per_atom": -0.504, "band_gap_eV": 1.39, "least_direct_gap_eV": 3.62, "magnetic_order": "none"}, "structure": {"cell": {"a": 4.521}, "sites": [["B", "4a", 0, 0, 0], ["P", "4c", 0.25, 0.25, 0.25]], "relaxed_in": "r²SCAN+D4", "starting_structure": "a measured one from the Crystallography Open Database", "before_relaxation": {"space_group": "F-43m", "cell": {"a": 4.55}, "sites": [["B", "4a", 0, 0, 0], ["P", "4c", 0.25, 0.25, 0.25]]}}, "measured": ["Measured at an unlisted temperature: a = 4.538 Å (Wyckoff, Crystal Structures, volume 1, 1963; COD 9008835). The relaxed volume is 1.1% smaller.", "The calculation began from the structure of COD 1541726 (Nature (London) 179, 1075, 1957)."], "notes_on_the_results": {"notes": ["Relaxed BP: space group F-43m, 2 atoms in the primitive cell, 11.55 Å³ per atom, 3.00 g/cm³", "Neighbours: B has 4 P at 1.96 Å. P has 4 B at 1.96 Å.", "Formation energy: −0.504 eV per atom, from α-rhombohedral B (space group R-3m) and black P (space group Cmce; measured enthalpies start from red P or else from white P, which lies higher).", "Magnetism: no moments survive from a start with parallel spins.", "Band gap (r²SCAN+D4): 1.39 eV, indirect, from Γ to a point near k = (0.83, 0, 0). The least direct gap is 3.62 eV, at Γ. Here k is in the reciprocal axes of the conventional cell."]}, "run_times": {"this_calculation": ["r²SCAN+D4 single point, 2 runs (2 atoms): 1 s (12×12×12 k-mesh) and 2 s (7×7×7 k-mesh, spin-polarised) on 4 vCPUs (Intel Xeon).", "r²SCAN+D4 relaxation (2 atoms, 7×7×7 k-mesh, 4 steps): 2 s on 4 vCPUs (Intel Xeon).", "r²SCAN+D4 single point with band energies, 2 runs (2 atoms, 7×7×7 k-mesh): 1 s (bands at 97 k-points) and 1 s (bands at 13 k-points) on 4 vCPUs (Intel Xeon).", "Together these used 28 vCPU-seconds."]}}